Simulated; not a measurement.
{"title": "SiH₄(g) → SiH₃* + H*, at two bonded surface atoms (bare In and bare N) on InN(11-20)", "sort": "dissociative adsorption", "process": "epitaxy on InN from the vapour, or its doping, pretreatment or contamination", "equation": "SiH₄(g) → SiH₃* + H*", "surface": "InN(11-20): the unreconstructed a-plane. It is clean. The site is two bonded surface atoms (In and N), which are bare. In the equation, * marks a group on the surface.", "molecules": ["silane"], "series": [{"series": "dissociative adsorption, as the crystal changes (reaction: SiH₄(g) → SiH₃* + H*; face: (11-20); cover of the other sites: none; site: two bonded surface atoms)", "what_changes": "the crystal", "here": "InN, at two bonded surface atoms (bare In and bare N)"}, {"series": "dissociative adsorption, as the face changes (reaction: SiH₄(g) → SiH₃* + H*; crystal: InN; cover of the other sites: none)", "what_changes": "the face", "here": "(11-20), at two bonded surface atoms (bare In and bare N)"}, {"series": "dissociative adsorption, as the reaction changes (crystal: InN; face: (11-20); cover of the other sites: none; at two bonded surface atoms (bare In and bare N))", "what_changes": "the reaction", "here": "SiH₄(g) → SiH₃* + H*"}], "method": {"slab": "The slab has 5 atomic layers, and was built at the bulk's r²SCAN+rVV10 lattice constants. Its lowest layer is held, as is the underside's ending of H. The top's reconstruction and cover were chosen, and weren't tested against others. For this record DFT relaxed all but the 32 held atoms of the slab's 96 (In₄₀N₄₀H₁₆), in a periodic cell of 12.25 by 11.41 Å at 90° (1.40 nm²) that is 25 Å high.", "dft": "Plane-wave PAW DFT in our DFT code, with a cutoff of 510 eV (around which the plane waves fade out), a 2×2 mesh of k-points shifted from Γ by 0.5 and 0.5 of a step, Gaussian smearing of 0.02 eV and a dipole correction. Each gas is one molecule in a box, at the same cutoff. Structures were converged on r²SCAN+rVV10's own forces, to 0.03 eV/Å unless a doubt says otherwise, by our optimiser, in which a learned potential only chooses the next point. Each energy is then a single point with a search for lower electronic states, magnetic ones included. The values in HSE06-D3(BJ), rev-vdW-DF2, RPBE and ωB97M-V are such single points on r²SCAN+rVV10's structures, and not those methods' own minima or saddles. RPBE has no dispersion term, so can put a state that dispersion binds, as it does a large adsorbed molecule, far too high.", "search": "Paths were searched with the potential PET-MAD (PET-MAD-S 1.6, learned from r²SCAN without spin), with D3(BJ) added. From 2 choices of reacting atoms it relaxed 307 poses with the bonds half made, tried to climb from 39 of them to saddles, and drove the bonds from 30 other starts, and found 15 paths, repeats included. The choices were of these sorts: SiH₃ goes to the In atom and H to the N atom; SiH₃ goes to the N atom and H to the In atom. 3 of the lowest paths were then tried in DFT. A path, or another reaction altogether, may exist.", "zero_point_terms": "They are harmonic, from the vibrations of 11 atoms at and around the reacting bonds, with all the others held. Each is for r²SCAN+rVV10's own states, and needn't suit a method whose value is between others.", "warnings": "The optimiser's points go through the program's interface for dynamics, which can warn of a trajectory's energy whenever the search jumps to an unrelated structure. A real change of electronic state at a given structure shows against its single point, and is then listed as a doubt."}, "known_errors": ["This sort of step missed our check against measurements. Against 3 measured activation energies of hydrides' and HCl's sticking on Si(001) and Ge(001), with zero-point terms added and the lowest of our mechanisms for each, r²SCAN+rVV10 was off by 0.33 eV on average (98% of their mean size), and too low in each. On the same structures the error was 0.26 eV (77%) in HSE06-D3(BJ), 0.21 eV (62%) in rev-vdW-DF2, 0.19 eV (57%) in RPBE. An apparent activation energy of sticking is only a rough measure of the saddle's energy from the gas.", "In 94 random steps of this kind, a second search with two to four times the tries found a path more than 0.1 eV lower, or one with no barrier, in 6, where barriers averaged 1.0 eV. Six slower ones hadn't ended, and neither search can find a mechanism that wasn't among its routes.", "On our structures, mostly of non-metals, VASP's single points repeated 133 of r²SCAN+rVV10's barriers to 0.008 eV on average (1% of their mean size), and 159 reaction energies to 0.012 eV (1%). A finer k-mesh moved such values by under 0.01 eV on average (under 1%), and by 0.17 eV at most.", "Energies are electronic ones, extrapolated to no smearing, with no zero-point, thermal or entropy terms and no spin–orbit coupling. They hold for this slab and coverage, and the slab's size wasn't varied for this case."], "doubts": ["Some of these results are doubtful; see the notes after them."], "reacting_bonds": {"where_the_product's_search_began": "SiH₃ goes to the N atom and H to the In atom", "bonds_to_form": ["Si97–N7", "H98–In10"], "bonds_to_break": ["Si97–H98"]}, "outcome": "No path for this step was found, so the barrier is unknown. One search ended thus: “It reacted in another way first.” The product is the lowest that a separate search with the potential found, relaxed by DFT.", "values": [{"quantity": "barrier", "definition": "No path was found.", "eV": null}, {"quantity": "reaction energy", "definition": "The energy of the surface after the step less that of the reactants apart. It's negative where the step releases energy.", "eV": {"r²SCAN+rVV10": -2.16, "HSE06-D3(BJ)": -2.29, "rev-vdW-DF2": -1.85, "RPBE": -1.16, "ωB97M-V": -2.32}, "agreement": "The slab's 4 methods with dispersion agree on the sign, and span 0.47 eV, or 22% of r²SCAN+rVV10's value. RPBE, without dispersion, has the same sign as r²SCAN+rVV10.", "zero_point_term_to_add_eV": {"r²SCAN+rVV10": 0.03}}], "states": {"about": "All of these are r²SCAN+rVV10's, unless a key names another method. An atom's number is its place in the cell, and a bonded neighbour is any atom within about 1.3 times the sum of the covalent radii, which at a saddle can be a mere contact. Energies count from the surface before the step, with any arriving gas far away. Stiff vibrations are the harmonic ones above 1300 cm⁻¹, of the atoms around the reacting bonds alone. A slab's gap and edges are those of the whole thin slab at its k-points, surface states and underside included, so they aren't the material's own. Those points omit Γ, so they can overstate even the slab's gap, and serve only to compare states. Where a molecule has no bound empty level, its LUMO is a state of its box. The dipole is the whole cell's, and is positive where its positive end is on top.", "in_order": [{"state": "the surface before the step", "is": "a minimum", "bonded_neighbours_Å": {"N7": "In5 2.06, In10 2.08, In25 2.14", "In10": "N12 2.06, N7 2.08, N24 2.14"}, "bader_charges_e": {"N7": -1.43, "In10": 1.43}, "gap_eV": {"r²SCAN+rVV10": 1.49, "HSE06-D3(BJ)": 2.12}, "band_edges_from_the_vacuum_eV": {"r²SCAN+rVV10": {"highest_filled": -5.57, "lowest_empty": -4.07}, "HSE06-D3(BJ)": {"highest_filled": -5.9, "lowest_empty": -3.78}}, "dipole_e_Å": 0.39}, {"state": "the arriving gas", "is": "a molecule of SiH₄", "lengths_Å": {"Si97–H98": 1.48}, "stiff_vibrations_per_cm": [2237, 2242, 2243, 2244], "bonded_neighbours_Å": {"Si97": "H100 1.48, H99 1.48, H98 1.48, H101 1.48", "H98": "Si97 1.48"}, "bader_charges_e": {"Si97": 2.77, "H98": -0.69}, "homo_lumo_gap_eV": {"r²SCAN+rVV10": 8.81, "HSE06-D3(BJ)": 9.0}}, {"state": "the surface after the step", "is": "a minimum", "energy_eV": -2.16, "lengths_Å": {"Si97–N7": 1.71, "H98–In10": 1.72, "Si97–H98": 3.67}, "stiff_vibrations_per_cm": [1789, 1973, 2021, 2217], "bonded_neighbours_Å": {"N7": "Si97 1.71, In5 2.13, In25 2.22, In10 2.38", "In10": "H98 1.72, N12 2.08, N24 2.19, N7 2.38", "Si97": "H100 1.48, H101 1.51, H99 1.52, N7 1.71", "H98": "In10 1.72"}, "bader_charges_e": {"N7": -1.9, "In10": 1.41, "Si97": 2.87, "H98": -0.33, "sum over the atoms from the gas": 0.45}, "gap_eV": {"r²SCAN+rVV10": 1.32, "HSE06-D3(BJ)": 1.98}, "band_edges_from_the_vacuum_eV": {"r²SCAN+rVV10": {"highest_filled": -5.34, "lowest_empty": -4.02}, "HSE06-D3(BJ)": {"highest_filled": -5.72, "lowest_empty": -3.74}}, "dipole_e_Å": 0.4}]}, "structures": {"about": "Positions in Å of the reacting groups and the atoms that hold them, with the vacuum along +z. The slab is periodic in its plane, so two bonded atoms may be printed a cell apart. The minima and saddles are r²SCAN+rVV10's.", "the surface before the step": "In5 5.29 3.02 14.33; N7 5.07 5.06 14.55; In10 6.97 5.88 14.33; N12 7.19 7.92 14.55; N24 8.16 5.05 12.76; In25 4.07 5.74 12.79", "the surface after the step": "In5 5.30 2.96 14.31; N7 5.03 5.06 14.55; In10 7.29 5.79 14.71; N12 7.14 7.86 14.49; N24 8.13 5.06 12.82; In25 4.07 5.77 12.68; Si97 4.17 5.66 15.89; H98 7.77 5.01 16.17; H99 2.68 5.38 15.83; H100 4.64 5.17 17.21; H101 4.22 7.17 15.92"}, "notes_on_the_results": {"doubts": ["One of the potential's lowest adsorbed complexes reacted as DFT relaxed it, by this step or another, so there may be a way with no barrier, or a deeper well before the saddle."]}, "run_times": ["relaxations with the learned potential PET-MAD and D3(BJ) (96 atoms): 22 s on 8 vCPUs (Intel Xeon).", "search for the step's paths with the learned potential PET-MAD and D3(BJ), 2 runs (101 atoms): 2,294 to 2,674 s each on 16 vCPUs (AMD EPYC, Intel Xeon).", "r²SCAN+rVV10 relaxation in our DFT code, with the learned potential PET-MAD choosing the steps, 5 runs (96 to 101 atoms): 63 to 500 s each on 16 vCPUs (AMD EPYC, Intel Xeon).", "r²SCAN+rVV10 single point in our DFT code, with a search for lower electronic states, 5 runs (96 to 101 atoms): 99 to 239 s each on 16 vCPUs (AMD EPYC, Intel Xeon).", "r²SCAN+rVV10 relaxation of a molecule in our DFT code, with the learned potential PET-MAD choosing the steps (5 atoms): 19 s on 8 vCPUs (AMD EPYC).", "r²SCAN+rVV10 single point of a molecule in our DFT code, with a search for lower electronic states (5 atoms): 20 s on 8 vCPUs (AMD EPYC).", "r²SCAN+rVV10 search for saddles and their ends in our DFT code, with the learned potential PET-MAD choosing the steps, 2 runs (101 atoms): 3,826 to 4,301 s each on 16 vCPUs (AMD EPYC).", "search for the lowest product with the learned potential PET-MAD and D3(BJ) (101 atoms): 200 s on 16 vCPUs (Intel Xeon).", "rev-vdW-DF2 single point of a molecule in our DFT code, with a search for lower electronic states (5 atoms): 10 s on 8 vCPUs (AMD EPYC).", "RPBE single point of a molecule in our DFT code, with a search for lower electronic states (5 atoms): 6 s on 8 vCPUs (AMD EPYC).", "HSE06-D3(BJ) single point of a molecule in our DFT code, with a search for lower electronic states (5 atoms): 15 s on 8 vCPUs (AMD EPYC).", "ωB97M-V single point of a molecule in our DFT code, with a search for lower electronic states (5 atoms): 37 s on 8 vCPUs (AMD EPYC).", "rev-vdW-DF2 single point in our DFT code, with a search for lower electronic states, 2 runs (96 to 101 atoms): 111 to 205 s each on 16 vCPUs (Intel Xeon).", "RPBE single point in our DFT code, with a search for lower electronic states, 2 runs (96 to 101 atoms): 72 to 91 s each on 16 vCPUs (AMD EPYC, Intel Xeon).", "HSE06-D3(BJ) single point in our DFT code, with a search for lower electronic states (96 atoms): 626 s on 16 vCPUs (AMD EPYC).", "ωB97M-V single point in our DFT code, with a search for lower electronic states (96 atoms): 2,479 s on 16 vCPUs (AMD EPYC).", "HSE06-D3(BJ) single point in our DFT code, with a search for lower electronic states (101 atoms): 26 s on one H100.", "ωB97M-V single point in our DFT code, with a search for lower electronic states (101 atoms): 59 s on one H100.", "r²SCAN+rVV10 force constants by finite differences in our DFT code, 2 runs (96 to 101 atoms): 477 to 2,071 s each on 16 vCPUs (AMD EPYC, Intel Xeon).", "r²SCAN+rVV10 force constants by finite differences in our DFT code (5 atoms): 48 s on 8 vCPUs (AMD EPYC)."]}